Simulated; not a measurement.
{"formula": "Ca2GaAlO5", "space_group": "Ima2", "property": "relaxed structure and formation energy", "method": {"name": "r²SCAN", "program": "dft", "known_error": "On oxides and halides in our tests, it missed measured formation enthalpies by 0.07 eV per atom and volumes by 1% on average. Its competing phases and elements may have used one too. Put on one zero, their energies agreed within 0.13 meV per atom in nine of ten, but about one magnetic run in fifty ended in another state."}, "notes": ["A learned potential took the relaxation's first steps, and DFT finished it. No distortion of lower symmetry was looked for, except any that an order of spins or orbitals brings, so the crystal may be unstable against one.", "The hull is built from a list of measured and predicted phases of these elements, in the same method. Most of those were relaxed by a learned potential and then loosely by DFT, which in a few left the potential's cell as it was.", "A label such as O1 counts that element's sites, in the structure's order.", "The formation energy is relative to fcc Ca, α-Ga, fcc Al and O₂ molecules.", "Our list of phases has no other structure of this formula, so none was compared.", "The gap in r²SCAN is typically 20 to 30% too narrow, by our tests."], "values": {"formation_energy_eV_per_atom": -2.977, "energy_above_hull_meV_per_atom": 0, "cohesive_energy_eV_per_atom": 5.73, "band_gap_eV": 3.44, "gap_is_direct": true, "least_direct_gap_eV": 3.44, "density_g_per_cm3": 4.11, "volume_Å3_per_atom": 11.54, "magnetic_order": "none", "dimensions_of_bonding": 3, "is_polar": true, "nearest_neighbours_Å": {"Ga–O": 1.82, "Al–O": 1.88, "Ca–O": 2.3}, "neighbours": {"Ca": "8 O at 2.30 to 2.80 Å [1 more O at 3.15 Å]", "Ga": "4 O (2 at 1.82, 1 at 1.88 and 1 at 1.89 Å) [GaO₄ tetrahedron, angles 104 to 131°]", "Al": "6 O (2 at 1.88, 2 at 1.89 and 2 at 2.05 Å) [AlO₆ octahedron, angles 86 to 94°]", "O1": "2 Ga at 1.88 and 1.89 Å (120° apart) and 2 Ca at 2.30 Å", "O2": "2 Al at 1.88 and 1.89 Å (171° apart) and 4 Ca at 2.41 to 2.48 Å", "O3": "1 Ga at 1.82 Å, 1 Al at 2.05 Å (Ga–O–Al 147°) and 3 Ca (1 at 2.33, 1 at 2.53 and 1 at 2.80 Å)"}, "shortest_distances_of_other_pairs_Å": {"Ca–Al": 3.01, "Ca–Ca": 3.12, "Ca–Ga": 3.23, "Ga–Ga": 3.27, "Ga–Al": 3.71, "Al–Al": 3.76}, "lowest_mixture_of_other_formulas": [{"formula": "Ca2Al2O5", "space_group": "Ima2", "share_of_atoms": 0.5, "formation_energy_eV_per_atom": -3.308, "structure_is_from": "the Materials Project"}, {"formula": "Ca3Ga4O9", "space_group": "Cmm2", "share_of_atoms": 0.444, "formation_energy_eV_per_atom": -2.57, "structure_is_from": "the Materials Project"}, {"formula": "CaO", "space_group": "Fm-3m", "share_of_atoms": 0.056, "formation_energy_eV_per_atom": -3.219, "structure_is_from": "the Materials Project"}], "energy_above_that_mixture_meV_per_atom": -2}, "structure": {"cell": {"a": 14.725, "b": 5.388, "c": 5.236}, "sites": [["Ca", "8c", 0.1056, 0.0222, 0], ["Ga", "4b", 0.25, 0.5685, 0.0443], ["Al", "4a", 0, 0, 0.4926], ["O", "4b", 0.25, 0.6117, 0.4026], ["O", "8c", 0.0095, 0.7475, 0.2435], ["O", "8c", 0.1375, 0.0549, 0.4733]], "relaxed_in": "r²SCAN", "before_relaxation": {"source": "a calculated one from the Open Quantum Materials Database", "space_group": "Ima2", "cell": {"a": 14.67, "b": 5.407, "c": 5.241}, "sites": [["Ca", "8c", 0.1058, 0.0226, 0], ["Ga", "4b", 0.25, 0.5669, 0.0418], ["Al", "4a", 0, 0, 0.4912], ["O", "4b", 0.25, 0.6099, 0.4027], ["O", "8c", 0.0106, 0.7468, 0.2424], ["O", "8c", 0.1373, 0.0588, 0.4676]]}}, "notes_on_the_results": {"notes": ["Through its 8 O, Ca shares faces with 3 Ca and 3 Al, edges with 1 Ga and 1 Al, and corners with 9 Ca and 3 Ga. Through its 4 O, Ga shares edges with 2 Ca, and corners with 6 Ca, 2 Ga (Ga–O–Ga 120°) and 2 Al. Through its 6 O, Al shares faces with 6 Ca, edges with 2 Ca, and corners with 2 Ga and 4 Al (Al–O–Al 171°).", "The relaxed crystal is itself among the listed phases, one from OQMD.", "No moments survive from a start with parallel spins.", "The band gap is direct, at Γ."]}, "run_times": {"relaxation_and_ground_state": ["The learned potential PET-MAD, first guess at the structure, which DFT may not use (18 atoms): 14 s on 4 vCPUs (AMD EPYC).", "r²SCAN single point, 2 runs (18 atoms): 24 s (72 k-points, spin-polarised) and 28 s (200 k-points) on 4 vCPUs (AMD EPYC).", "r²SCAN relaxation (18 atoms, 72 k-points, 5 steps): 9 s on 16 vCPUs (AMD EPYC).", "r²SCAN single point with band energies (18 atoms, 72 k-points, bands at 78 k-points): 16 s on 16 vCPUs (AMD EPYC).", "r²SCAN single point with band energies (18 atoms, 72 k-points, bands at 15 k-points): 17 s on 4 vCPUs (AMD EPYC).", "Together these used 12 vCPU-minutes."]}}